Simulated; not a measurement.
{"film": "Mo", "face": "Mo(110)", "precursor": "MoO2F2", "co_reactants": ["CH3OH"], "about": "A calculated cycle of thermal atomic layer deposition (ALD), in growth on one face of the film itself, so it says nothing of nucleation on another material. Its values are calculated, and use a measurement only where they say so. The precursor and the process may never have been tried, and volatility wasn't calculated. * marks an adsorbed species, (g) a gas and (s) a solid. Formulas show which atoms are joined, and no multiple bonds.", "caveat": "In rev-vdW-DF2's tests of this slab with Cl, CO and an adatom, a finer k-mesh than the energies' moved an energy of adsorption by up to 0.03 eV (1.5%), a wider cell (where the site was the same) by 0.02 eV (0.8%), and more held layers by 0.02 eV (0.9%), where the percentages are of those energies' mean size.", "series": ["Thermal ALD on Mo(110) with CH3OH, in which the metal's precursor changes", "Thermal ALD on Mo(110) from MoO2F2, in which the co-reactant changes", "Thermal ALD from MoO2F2 and CH3OH, in which the film or its face changes"], "conditions": "MoO2F2 at 10 Pa for 2 s, then CH3OH at 100 Pa for 10 s, each followed by 5 s in vacuum.", "method": {"slab": "The slab was cut from the crystal at rev-vdW-DF2's lattice (a = 3.149 Å), and is 6.7 Å thick, with its lowest 50% of atoms held.", "dft": "Plane-wave PAW DFT in our DFT code. Each adsorbed fragment and each step was calculated alone on a slab about 11 to 14 Å wide. Learned potentials proposed poses and paths, and rev-vdW-DF2 gave the structures and the adsorbates' harmonic vibrations. r²SCAN+rVV10, optB88-vdW and RPBE are single points on those. optB88-vdW is close kin to rev-vdW-DF2, so their agreement shows little. RPBE has no dispersion, and can leave a molecule unbound on those structures, which acts as a false barrier to its landing, so its kinetics means little for bulky precursors.", "network": "The steps were listed by rule: the loss of each ligand, the scissions of small fragments, chosen transfers of H and of ligands, and the ways to volatile products. A step outside that list may be faster. A metal complex or silane that any of our cycles doses is taken only in the pose in which it lands, even where a step makes it on the face. Some have a form that is lower by 0.2 to about 2 eV, so such a step can be far too slow. No step here joins C* to C2*, which can matter. ", "rates": "Harmonic transition-state theory, on the adsorbates' own modes less a saddle's lowest, with those under 50 cm⁻¹ raised to that, and ideal gases with their full entropy. There's no tunnelling, and equivalent paths count once. Diffusion and a molecule's landing in its adsorbed state are assumed to have no barrier. An atom joins or leaves a solid, with no barrier, as a bare adatom. On a flat face a lone one usually lies well above the solid, so the last ligand may leave more easily at a real step or island. A metal atom can also do so with one of the face's O, as at a kink, and in a further run with one halogen. Either can give etching, which may or may not be real. Where DFT's layers of a compound film's own elements, or of Al or Zn, gather into islands, atoms also pass straight between those and the solids, which can speed etching as well as growth, though a step's values are a lone adatom's. Other atoms first have to leave theirs.", "simulation": "Our own mean-field rate equations, with 15 sites a nm² and nothing fitted to measurements, ran from the clean face for up to 100 cycles. Residues can go on building up for thousands, so even a growth that isn't marked as still changing may later fall, or stop. By-products never return, one with a metal, Si or B but no C or H leaves no faster than its vapour pressure in that functional allows (where it isn't also a reactant, and the calculated solids and 100 Pa of O2 can make it up; RPBE's is often many powers of ten above the others', and can give false etching), and the face keeps its structure. In a cycle, residues stay on top and block the face, and a solid that their chemical potentials favour is only noted. The precursor was also run by itself, on the steps that all its cycles on this face share, and once more with its metal's carbides, nitrides, oxides and phosphides free to grow and one atomic layer of the film within reach. Any carbon of its own can also become graphite, with no barrier, in a third such run, and in no other. In those three its own O, and its N except on a nitride, are crowded as its other fragments are. No other solid has a surface of its own, so the model can miss the growth of an oxide that ends a real window. The cycles ended sooner only where they repeated exactly, or were very slow to integrate. Any others are marked as still changing if their deposit varied by over 5% plus 0.005 atoms a nm² in the last 30, unless they swing. A swing's mean can depend on the time steps. Bare foreign adatoms that are under 1e-20 a site name no solid, unless the face also holds islands of them, or bare carbon chains.", "crowding": "A fragment's binding weakens as in DFT's layers of it, or of one with the same two or more atoms other than H, and steeply beyond the densest, which a small cell can make too sharp for a large ligand. Any other, and NH3, is raised by the layer's spreading pressure times its van der Waals footprint, and if it's volatile by at most its binding. Any attraction in DFT's layers is left out, unless single atoms gather into islands. A gas with a calculated vapour pressure counts as volatile above 1e-4 Pa, a sharp switch that can itself start or stop the growth. Only this cycle's own layers lend their curves, so another cycle on this face may crowd the same fragment differently. A molecule that may lie on top of the layer takes almost no room, so one that evaporates slowly can pile up past a layer. A metal complex's saddle is raised as its reactants are, and any other by the mean of its two sides. There are no hydrogen bonds between unlike species, so NH3 and H2O are hindered too much. In 5678 of our rev-vdW-DF2 calculations of a fragment or a saddle in a layer of another, made after this rule was chosen, the mean rise was 0.52 eV, and 0.80 eV by this rule, whose mean error was 0.50 eV (77% of the rises' mean size). 40% of those layers were of O, CO, Cl or F, and 75% on pure metals. A full layer can jam, since a step's products need their whole size in it, which can give a false lack of growth. Growth can be very sensitive to those sizes: making one residue 7% smaller cut one cycle's a hundredfold, and giving fragments that differ only in H their own sizes, in place of one, moved some onsets by over 200 K, in several functionals alike. The model also assumes that H crowds only H, that bare metal atoms crowd only each other, that a co-reactant's own O, N, halogen, Si, B, Al or Zn species crowd only each other (but for O beside a halide or oxide precursor), and that all the rest crowd each other. In DFT's layers those groups do crowd each other. The assumption stands in for a real layer's defects and for reactions on top of it, so the groups' amounts can add up to more than a real face holds. One further run has a single group."}, "checks_against_measurements": ["This model missed our pass mark against published processes (70% of each outcome right, and temperatures within 50 K, better than guessing their median and 75% in order). So did an earlier version, whose cases guided its changes. It ran at its own doses, on flat faces, and is fitted to no case, but wasn't built blind to any. Growth counted, self-limited or not, at any temperature that the paper tried, unless one foreign solid stayed favoured. The figures are rev-vdW-DF2's. Its new cases are too few for a pass. Of 6 processes that grew the metal, it grew it in 3, but all of those are just old cases with one more dose. In 6 that grew an oxide or a nitride, it grew no metal, but nothing else either. For 7 precursors, its temperatures of decomposition were a mean 219 K from the published ones (42% of the absolute temperature; +162 K with its sign), or 120 K (23%; +40 K) if their carbon can become graphite, against 85 K for guessing their median. Many of the published ones are only upper bounds, and one is disputed. On the old cases, which are no test of the changes, it grew the metal in 19 of the 24 that did (RPBE in 4, and rev-vdW-DF2 in 2 if every adsorbate crowds every other), and wrongly in 3 of the 11 that didn't. It was off by 78 K (16%; +58 K) in 18 lowest reported temperatures of growth, against 47 K for guessing, and by 267 K (50%; +255 K) in 8 of decomposition, or 126 K (24%; +37 K) with graphite, against 86 K. Temperatures outside 50 to 650 °C count as those ends, and without graphite 9 of the 15 precursors didn't decompose below 650 °C. Most of the processes that grew the metal burn the ligands of Ru, Rh or Ir, and none confirms the model's growth from a chloride, or of a silicide or an aluminide.", "Against the tabulated enthalpies of 26 whole reactions of 12 precursors (halides, carbonyls and RuO₄), for each molecule of precursor, the mean absolute error was 1.57 eV (47% of the mean size) in rev-vdW-DF2, 1.59 (47%) in r²SCAN+rVV10, 1.94 (57%) in optB88-vdW and 1.76 (52%) in RPBE. Every one was too far uphill in every method, so the methods' spread doesn't show this error. VASP repeated three of them in all but RPBE, and was a further 0.05 to 0.36 eV uphill (2% to 13% of the error). In rev-vdW-DF2, 93 differences between them of over 0.3 eV (5.1 on average) were 15% off, and 95% had the right sign. So rev-vdW-DF2 missed our pass mark (0.5 eV and 15%). For 3 that burn two precursors' ligands, the mean absolute error was 5.53 eV (8.9% of the mean size) in rev-vdW-DF2, 4.46 (7.1%) in r²SCAN+rVV10, 5.67 (9.1%) in optB88-vdW and 4.88 (7.8%) in RPBE. So rev-vdW-DF2 missed our pass mark (the same).", "Against 15 barriers of small molecules on Ru, Rh, Ir and NiAl, derived from measurements (three are those of functionals that match molecular beams, one of them RPBE), the mean absolute error was 0.41 eV (46% of the mean size) in rev-vdW-DF2, 0.50 (55%) in r²SCAN+rVV10, 0.35 (39%) in optB88-vdW and 0.16 (18%) in RPBE. On average rev-vdW-DF2 put the 7 from the gas 0.56 eV (77%) too low, the 5 splittings on the surface 0.29 eV (31%) too low and the 3 recombinations 0.28 eV (22%) too high. In rev-vdW-DF2, 29 differences between them of over 0.2 eV (0.87 on average) were 58% off, and 86% had the right sign. So rev-vdW-DF2 missed our pass mark (0.2 eV and 25%, with differences under 50% off and 85% right in sign). RPBE met it. Trends between faces are barely tested. No measured case had a halogen, a precursor or a large ligand, or was on Mo or a silicide.", "Against 9 binding energies of H, O and small molecules on Ru, Rh and Ir, derived from measurements, the mean absolute error was 0.33 eV (29% of the mean size) in rev-vdW-DF2, 0.49 (43%) in r²SCAN+rVV10, 0.33 (29%) in optB88-vdW and 0.29 (25%) in RPBE. In rev-vdW-DF2, all of them were too strong. RPBE's error is mostly that of NH₃ and two alkanes, which it binds too weakly or not at all. In rev-vdW-DF2, 7 differences between them of over 0.2 eV (0.61 on average) were 25% off, and 100% had the right sign. So rev-vdW-DF2 missed our pass mark (0.2 eV and 25%, with differences under 50% off and 85% right in sign). Trends between faces are barely tested. No measured case had a halogen, a precursor or a large ligand, or was on Mo or a compound."], "this_network": {"fragments": 65, "steps": {"with a saddle": 117, "with no saddle on their lowest proposed path": 2, "with an estimated top": 4, "dropped, since a fragment of theirs falls apart by itself": 1}, "layers": 11}, "how_steps_are_given": "Each functional's list is the reaction energy and the barrier (electronic, in eV), and log10 of the rate constant per second at 200, 300 and 400 °C. All are for the bare face, and count from reactants that lie apart, so crowding changes them. A rate is the constant times each reactant's coverage, and a landing's is for one site at its dose's pressure. The bonds and the prefactor are rev-vdW-DF2's, and the prefactor goes with the electronic barrier at 300 °C. The lists of fastest steps rank only scissions, chosen transfers and desorption, and not additions or most other reverse steps, which may be faster.", "cycle": {"simulation": "rev-vdW-DF2's at 400 °C", "outcome": "no growth of Mo, with solid MoO2 favoured", "route": "A closed route for one unit of film, which doesn't run at any useful rate. It's pieced together from the commonest steps in any of that simulation's cycles, with a preference for taking up a co-reactant and for ordinary by-products.", "net": {"reaction": "MoO2F2(g) + 3 CH3OH(g) → Mo(s) + 3 HCHO(g) + 2 H2O(g) + 2 HF(g)", "electronic energy, and free energy at 200, 300 and 400 °C with each gas at 1 bar, in eV": {"rev-vdW-DF2": [3.92, 1.68, 1.28, 0.88], "r²SCAN+rVV10": [4.23, 1.99, 1.59, 1.19], "optB88-vdW": [4.12, 1.88, 1.48, 1.08], "RPBE": [3.96, 1.72, 1.32, 0.92]}, "agreement": "The functionals agree on the sign at 300 °C, where they differ by up to 0.31 eV, or 22% of its mean size.", "by_other_methods": {"about": "Enthalpy at 298 K, partly from measurement. The gases and the solid's free atoms are in each method, in Gaussians, with rev-vdW-DF2's vibrations. The atoms condense by their elements' measured enthalpies of sublimation (CRC Handbook, 2000), and a compound forms from its elements in rev-vdW-DF2. It has no spin–orbit coupling, whose lowering of a heavy atom would put deposition further downhill. No rate or simulation uses it. Against the tabulated enthalpies of 12 reductions of gaseous halides and oxides by H₂, the mean absolute error was 0.46 eV (20% of the mean size) in ωB97M-V, 0.55 (23%) in ωB97M(2) and 0.35 (15%) in CCSD(T). So ωB97M-V missed our pass mark (0.5 eV and 15%). On the 26 reactions by which the slabs' methods were checked, the mean absolute error was 0.72 eV (21% of the mean size) in ωB97M-V, 0.85 (25%) in ωB97M(2) and 0.32 (9.4%) in CCSD(T). On the 3 that burn ligands, the mean absolute error was 1.68 eV (2.7% of the mean size) in ωB97M-V, 1.68 (2.7%) in ωB97M(2) and 0.32 (2.1%) in CCSD(T) (on the 1 that gave a value). No scored case had Rh or Ir.", "enthalpy_at_25_°C_eV": {"CCSD(T)": 2.0, "ωB97M-V": 1.84, "ωB97M(2)": 2.63}}}, "doses": [{"dose": "MoO2F2", "sum": "MoO2F2(g) → Mo(s) + 2 F* + 2 O*", "steps": [{"step": "MoO2F2(g) → MoO2F2*", "rev-vdW-DF2": [-4.05, 0.0, 3.8, 3.8, 3.7], "r²SCAN+rVV10": [-4.54, 0.0, 3.8, 3.8, 3.7], "optB88-vdW": [-4.08, 0.0, 3.8, 3.8, 3.7], "RPBE": [-2.51, 0.0, 3.8, 3.8, 3.7]}, {"step": "MoO2F2* → MoO2F* + F*", "rev-vdW-DF2": [-0.27, 0.45, 8.3, 9.2, 9.7], "r²SCAN+rVV10": [-0.36, 0.43, 8.5, 9.3, 9.9], "optB88-vdW": [-0.27, 0.42, 8.7, 9.4, 10.0], "RPBE": [-0.16, 0.48, 8.0, 8.9, 9.5], "bonds_at_the_saddle": "Mo–F 2.96 Å", "log10_prefactor": 13.1}, {"step": "MoO2F* → MoOF* + O*", "rev-vdW-DF2": [-0.43, 0.25, 10.0, 10.4, 10.8], "r²SCAN+rVV10": [-0.43, 0.22, 10.3, 10.7, 11.0], "optB88-vdW": [-0.46, 0.22, 10.3, 10.7, 11.0], "RPBE": [-0.49, 0.2, 10.5, 10.9, 11.1], "bonds_at_the_saddle": "Mo–O 2.97 Å", "log10_prefactor": 12.6}, {"step": "MoOF* → MoF* + O*", "rev-vdW-DF2": [-0.1, 0.67, 5.5, 6.8, 7.6], "r²SCAN+rVV10": [-0.15, 0.67, 5.6, 6.8, 7.7], "optB88-vdW": [-0.11, 0.65, 5.8, 7.0, 7.9], "RPBE": [-0.21, 0.56, 6.7, 7.7, 8.5], "bonds_at_the_saddle": "Mo–O 3.62 Å", "log10_prefactor": 12.7}, {"step": "MoF* → Mo* + F*", "rev-vdW-DF2": [0.16, 0.58, 6.5, 7.6, 8.3], "r²SCAN+rVV10": [0.12, 0.62, 6.1, 7.2, 8.0], "optB88-vdW": [0.13, 0.55, 6.8, 7.8, 8.5], "RPBE": [0.41, 0.72, 5.0, 6.3, 7.3], "bonds_at_the_saddle": "Mo–F 2.80 Å", "log10_prefactor": 12.7}, {"step": "Mo* → Mo(s)", "reaction_energy_eV": {"rev-vdW-DF2": -1.12, "r²SCAN+rVV10": -1.18, "optB88-vdW": -1.03, "RPBE": -0.99}}]}, {"dose": "CH3OH", "sum": "3 CH3OH(g) + 2 F* + 2 O* → 3 HCHO(g) + 2 H2O(g) + 2 HF(g)", "steps": [{"step": "CH3OH(g) → CH3OH*", "times": "3", "rev-vdW-DF2": [-0.84, 0.0, 5.2, 5.1, 5.1], "r²SCAN+rVV10": [-0.96, 0.0, 5.2, 5.1, 5.1], "optB88-vdW": [-0.87, 0.0, 5.2, 5.1, 5.1], "RPBE": [-0.27, 0.0, 4.4, 4.1, 4.0]}, {"step": "CH3OH* + O* → CH3O* + OH*", "times": "3", "rev-vdW-DF2": [-0.46, 0.17, 11.4, 11.5, 11.6], "r²SCAN+rVV10": [-0.53, 0.15, 11.6, 11.7, 11.7], "optB88-vdW": [-0.47, 0.19, 11.2, 11.3, 11.4], "RPBE": [-0.18, 0.4, 9.0, 9.5, 9.9], "bonds_at_the_saddle": "O–H 1.23 Å, H–O 1.19 Å", "log10_prefactor": 13.0}, {"step": "CH3O* → HCHO* + H*", "times": "3", "rev-vdW-DF2": [-0.23, 0.88, 5.1, 6.4, 7.4], "r²SCAN+rVV10": [-0.32, 0.88, 5.0, 6.3, 7.3], "optB88-vdW": [-0.11, 0.96, 4.1, 5.7, 6.7], "RPBE": [-0.08, 0.97, 4.0, 5.6, 6.6], "bonds_at_the_saddle": "C–H 1.55 Å", "log10_prefactor": 14.1}, {"step": "HCHO* → HCHO(g)", "times": "3", "rev-vdW-DF2": [2.39, 2.39, -7.8, -3.4, -0.4], "r²SCAN+rVV10": [2.68, 2.68, -10.8, -5.9, -2.5], "optB88-vdW": [2.33, 2.33, -7.1, -2.9, 0.0], "RPBE": [1.57, 1.57, 1.0, 3.8, 5.8], "log10_prefactor": 17.6}, {"step": "F* + H* → HF*", "times": "2", "rev-vdW-DF2": [1.68, 1.78, -4.8, -1.6, 0.7], "r²SCAN+rVV10": [1.88, 1.99, -7.1, -3.4, -0.9], "optB88-vdW": [1.73, 1.84, -5.5, -2.2, 0.2], "RPBE": [1.46, 1.62, -3.2, -0.2, 1.9], "bonds_at_the_saddle": "F–H 1.16 Å", "log10_prefactor": 14.1}, {"step": "HF* → HF(g)", "times": "2", "rev-vdW-DF2": [0.32, 0.32, 10.9, 11.4, 11.7], "r²SCAN+rVV10": [0.41, 0.41, 9.9, 10.6, 11.0], "optB88-vdW": [0.32, 0.32, 10.8, 11.3, 11.6], "RPBE": [0.05, 0.05, 13.0, 13.1, 13.1], "log10_prefactor": 14.2}, {"step": "2 OH* → H2O* + O*", "times": "2", "rev-vdW-DF2": [0.32, 0.55, 8.0, 8.9, 9.5], "r²SCAN+rVV10": [0.41, 0.61, 7.4, 8.4, 9.1], "optB88-vdW": [0.34, 0.58, 7.7, 8.6, 9.2], "RPBE": [0.06, 0.52, 8.4, 9.2, 9.7], "bonds_at_the_saddle": "O–H 1.19 Å, H–O 1.23 Å", "log10_prefactor": 13.7}, {"step": "H2O* → H2O(g)", "times": "2", "rev-vdW-DF2": [0.68, 0.68, 8.4, 9.4, 10.2], "r²SCAN+rVV10": [0.79, 0.79, 7.2, 8.5, 9.3], "optB88-vdW": [0.69, 0.69, 8.3, 9.4, 10.1], "RPBE": [0.29, 0.29, 12.5, 12.9, 13.1], "log10_prefactor": 15.4}, {"step": "H* + O* → OH*", "rev-vdW-DF2": [1.12, 1.76, -4.9, -1.6, 0.7], "r²SCAN+rVV10": [1.17, 1.86, -5.9, -2.5, 0.0], "optB88-vdW": [1.12, 1.82, -5.4, -2.1, 0.3], "RPBE": [1.11, 1.74, -4.6, -1.4, 0.8], "bonds_at_the_saddle": "O–H 1.16 Å", "log10_prefactor": 13.9}]}]}, "competing_reactions": {"fastest_steps_of_each_reactant_and_ligand": {"MoO2F2*": [{"step": "MoO2F2* → MoOF2* + O*, with no saddle by assumption", "note": "Many starts of MoO2F2* fell apart as they relaxed on the learned potential PET-MAD, so the simulation lets it split and rejoin with no saddle, beside any path that has one. DFT didn't test that.", "reaction_energy_eV": {"rev-vdW-DF2": -0.38, "r²SCAN+rVV10": -0.44, "optB88-vdW": -0.4, "RPBE": -0.38}}, {"step": "MoO2F2* → MoOF2* + O*", "rev-vdW-DF2": [-0.38, 0.22, 10.5, 10.9, 11.2], "r²SCAN+rVV10": [-0.44, 0.19, 10.8, 11.2, 11.4], "optB88-vdW": [-0.4, 0.18, 10.9, 11.2, 11.4], "RPBE": [-0.38, 0.19, 10.8, 11.2, 11.4], "bonds_at_the_saddle": "Mo–O 2.65 Å", "log10_prefactor": 12.8}, {"step": "MoO2F2* → MoO2F* + F*", "values": "as above"}, {"step": "MoO2F2* → MoO2F2(g)", "rev-vdW-DF2": [4.05, 4.05, -24.8, -17.4, -12.2], "r²SCAN+rVV10": [4.54, 4.54, -30.0, -21.7, -15.9], "optB88-vdW": [4.08, 4.08, -25.1, -17.6, -12.4], "RPBE": [2.51, 2.51, -8.3, -3.8, -0.7], "log10_prefactor": 18.3}], "CH3OH*": [{"step": "CH3OH* → CH3O* + H*", "rev-vdW-DF2": [-1.57, 0.25, 11.6, 11.7, 11.9], "r²SCAN+rVV10": [-1.69, 0.25, 11.5, 11.7, 11.8], "optB88-vdW": [-1.58, 0.28, 11.2, 11.4, 11.6], "RPBE": [-1.29, 0.41, 9.8, 10.3, 10.6], "bonds_at_the_saddle": "O–H 1.18 Å", "log10_prefactor": 13.9}, {"step": "CH3OH* + O* → CH3O* + OH*", "values": "as above"}, {"step": "CH3OH* + F* → CH3O* + HF*", "rev-vdW-DF2": [0.11, 0.43, 8.9, 9.7, 10.2], "r²SCAN+rVV10": [0.18, 0.49, 8.3, 9.1, 9.7], "optB88-vdW": [0.15, 0.45, 8.7, 9.5, 10.0], "RPBE": [0.17, 0.52, 8.0, 8.9, 9.5], "bonds_at_the_saddle": "O–H 1.91 Å, H–F 0.96 Å", "log10_prefactor": 13.4}, {"step": "CH3OH* → CH3OH(g)", "rev-vdW-DF2": [0.84, 0.84, 7.7, 9.1, 10.0], "r²SCAN+rVV10": [0.96, 0.96, 6.4, 8.0, 9.1], "optB88-vdW": [0.87, 0.87, 7.4, 8.8, 9.8], "RPBE": [0.27, 0.27, 13.0, 13.1, 13.1], "log10_prefactor": 16.5}]}, "the_precursor_alone": {"about": "One dose and purge of the precursor on the clean face at 400 °C, in rev-vdW-DF2's simulation.", "gases_given_off_less_taken_up_per_nm2": {"MoO2F2(g)": -9.6, "MoOF4(g)": 4.5, "MoOF3(g)": 0.37, "MoF5(g)": 0.014}, "left_on_each_nm2": {"O*": 14}, "doubt": "For its gases to leave at 400 °C, the model's crowding has to weaken their binding: MoOF4's by at least 1.1 eV and MoOF3's by at least 1.5 eV. On a real face they may stay, or react in another way.", "one_of_its_routes": "MoO2F2(g) → 1/2 Mo(s) + 1/2 MoOF4(g) + 3/2 O*", "steps": [{"step": "MoO2F2(g) → MoO2F2*", "values": "as above"}, {"step": "MoO2F2* → MoOF2* + O*, with no saddle by assumption", "values": "as above"}, {"step": "MoOF2* → MoF2* + O*", "times": "1/2", "rev-vdW-DF2": [-0.71, 0.24, 9.9, 10.3, 10.6], "r²SCAN+rVV10": [-0.76, 0.24, 9.9, 10.4, 10.7], "optB88-vdW": [-0.73, 0.22, 10.1, 10.5, 10.8], "RPBE": [-0.63, 0.23, 10.0, 10.4, 10.7], "bonds_at_the_saddle": "Mo–O 2.72 Å", "log10_prefactor": 12.4}, {"step": "MoF2* → MoF* + F*", "times": "1/2", "rev-vdW-DF2": [0.3, 0.93, 4.0, 5.7, 6.9], "r²SCAN+rVV10": [0.25, 0.94, 3.9, 5.6, 6.8], "optB88-vdW": [0.3, 0.93, 4.0, 5.7, 7.0], "RPBE": [0.15, 0.79, 5.5, 6.9, 8.0], "bonds_at_the_saddle": "Mo–F 2.29 Å", "log10_prefactor": 13.9}, {"step": "MoF* → Mo* + F*", "times": "1/2", "values": "as above"}, {"step": "MoOF2* + F* → MoOF3*", "times": "1/2", "rev-vdW-DF2": [0.16, 0.6, 5.6, 6.7, 7.5], "r²SCAN+rVV10": [0.23, 0.61, 5.5, 6.6, 7.5], "optB88-vdW": [0.16, 0.58, 5.9, 6.9, 7.7], "RPBE": [0.0, 0.64, 5.2, 6.4, 7.2], "bonds_at_the_saddle": "Mo–F 2.38 Å", "log10_prefactor": 12.0}, {"step": "MoOF3* + F* → MoOF4*, with no saddle by assumption", "times": "1/2", "note": "Many starts of MoOF4* fell apart as they relaxed on the learned potential PET-MAD, so the simulation lets it split and rejoin with no saddle, beside any path that has one. DFT didn't test that.", "reaction_energy_eV": {"rev-vdW-DF2": 0.59, "r²SCAN+rVV10": 0.57, "optB88-vdW": 0.61, "RPBE": 0.79}}, {"step": "MoOF4* → MoOF4(g)", "times": "1/2", "rev-vdW-DF2": [3.61, 3.61, -20.1, -13.5, -8.9], "r²SCAN+rVV10": [4.19, 4.19, -26.3, -18.6, -13.3], "optB88-vdW": [3.7, 3.7, -21.1, -14.4, -9.7], "RPBE": [2.01, 2.01, -3.1, 0.5, 3.0], "log10_prefactor": 18.2}, {"step": "Mo* → Mo(s)", "times": "1/2", "values": "as above"}]}, "by_thermodynamics": {"about": "Each reactant's most favourable overall reaction by itself or with the film, whatever its rate, among the calculated solids and this network's gases, by rev-vdW-DF2's free energy at 300 °C.", "MoO2F2": {"reaction": "1/4 Mo(s) + MoO2F2(g) → 3/4 MoO2(s) + 1/2 MoOF4(g)", "electronic energy, and free energy at 200, 300 and 400 °C with each gas at 1 bar, in eV": {"rev-vdW-DF2": [-1.27, -0.66, -0.54, -0.43], "r²SCAN+rVV10": [-1.52, -0.92, -0.8, -0.68], "optB88-vdW": [-1.39, -0.78, -0.66, -0.55], "RPBE": [-0.26, 0.34, 0.46, 0.58]}, "agreement": "The functionals disagree on the sign at 300 °C, where they differ by up to 1.26 eV, or 205% of its mean size."}, "CH3OH": {"reaction": "5/2 Mo(s) + CH3OH(g) → Mo2C(s) + 1/2 MoO2(s) + 2 H2(g)", "electronic energy, and free energy at 200, 300 and 400 °C with each gas at 1 bar, in eV": {"rev-vdW-DF2": [-1.41, -2.13, -2.19, -2.26], "r²SCAN+rVV10": [-1.32, -2.03, -2.09, -2.16], "optB88-vdW": [-1.53, -2.25, -2.31, -2.38], "RPBE": [-0.63, -1.35, -1.41, -1.48]}, "agreement": "The functionals agree on the sign at 300 °C, where they differ by up to 0.90 eV, or 45% of its mean size."}}, "decomposition_in_the_gas": {"method": "Single points in Gaussian bases in our DFT code, on PBE0-D3(BJ) structures, for the single steps that a search with the learned potential OrbMol-v2 found likeliest. Saddles have transition-state theory's rates, and bonds that break without one a ceiling, from rejoining at every collision. The rates are for 10 Pa of the vapour in 100 Pa of N2, and are forward ones alone, so less is lost where the products rejoin. Surfaces, chains and routes of several steps aren't counted, and can be far faster. Against 5 measured rates of silanes' and aluminium alkyls' eliminations at high pressure, the rates were off by a mean factor of 18.1 in ωB97M-V, 19.8 in PBE0-D3(BJ) and 86.0 in r²SCAN-D4. As free-energy barriers, in ωB97M-V, 8 differences between them of over 0.2 eV (0.68 on average) were 29% off, and 100% had the right sign. So ωB97M-V missed our pass mark (tenfold, with differences under 50% off and 85% right in sign). No transition metal's rate was checked, nor the slowing at low pressure. These rates aren't in the simulation.", "MoO2F2": {"fastest_at_400_°C": "MoO2F2 → MoO2F + F", "log10 of a ceiling on the calculated channels' forward rate per second at 200, 300 and 400 °C": {"ωB97M-V": [-42.4, -32.4, -25.4], "PBE0-D3(BJ)": [-42.2, -32.2, -25.2], "r²SCAN-D4": [-44.9, -34.4, -27.0], "ωB97M(2)": [-42.9, -32.7, -25.7], "CCSD(T)": [-42.1, -32.1, -25.1]}}, "CH3OH": {"fastest_at_400_°C": "CH3OH → CH3 + OH", "log10 of a ceiling on the calculated channels' forward rate per second at 200, 300 and 400 °C": {"ωB97M-V": [-27.2, -20.1, -15.0], "PBE0-D3(BJ)": [-26.3, -19.3, -14.4], "r²SCAN-D4": [-24.5, -17.9, -13.2], "ωB97M(2)": [-27.5, -20.3, -15.2], "CCSD(T)": [-26.8, -19.7, -14.8]}}}}, "simulated_growth": {"about": "Simulated every 25 °C. Growth is the metal's atoms a nm² in the last cycle, and counts from 0.15. It's unlimited, as in chemical vapour deposition, if it's over 30 or if a dose of the precursor by itself still deposits over a quarter as much after 200 to 1,900 s of it, on the shared steps, which lack any traps or routes that this cycle's add. That deposit may then still be changing, by tenfold or more. What one reactant deposits otherwise is named at about that share, and etching is a net loss of the metal. Such rates assume an endless supply of gas. Self-limited growth needn't be saturated, since the cycle may clear the residues that stop a reactant by itself. A window is where growth is self-limited, the metal's share of the deposit is within 9 at.% of the film's, the precursor doesn't go on depositing with its residues, and no foreign solid is named. One is named only if it's favoured at the end of every dose (in unlimited growth, of the precursor's), among the elements and the incomplete set of compounds, nearly all binary, that were calculated. The face also has to hold over one atom a nm² of each of its foreign elements, even if only in whole ligands, so a solid may be favoured within a window too. Of several, the one that gains most for each of its atoms is named, though another may be more stable. All four functionals put every checked deposition from a halide, a carbonyl or RuO4 too far uphill, by about half of its enthalpy's mean size, so a lack of growth, or etching, may be false even where they agree.", "doubt": "Near or below the simulated amounts of O*, DFT's layers rebuild the face or react, so their saturation is unsure, and a real face may go on reacting.", "rev-vdW-DF2": {"outcomes": {"50 to 175 °C": "no growth of Mo", "200 to 225 °C": "no growth of Mo, with solid C favoured", "250 to 650 °C": "no growth of Mo, with solid MoO2 favoured"}, "°C": [100, 150, 200, 250, 300, 350, 400], "Mo in a cycle": [0, 0.0099, 0, 0, 0, 0, 0], "Mo from the precursor alone": [0, 0.013, 0, 0, 0, 0, 0], "at_400_°C_where_the_cycles_give_no_growth": {"left_on_each_nm2": {"O*": 14}}}, "r²SCAN+rVV10": {"outcomes": {"50 to 200 °C": "no growth of Mo", "225 to 250 °C": "no growth of Mo, with solid C favoured", "275 to 650 °C": "no growth of Mo, with solid MoO2 favoured"}, "°C": [100, 150, 200, 250, 300, 350, 400], "Mo in a cycle": [0, 0, 0, 0, 0, 0, 0], "Mo from the precursor alone": [0, 0, 0.015, 0, 0, 0, 0], "at_400_°C_where_the_cycles_give_no_growth": {"left_on_each_nm2": {"O*": 14}}}, "optB88-vdW": {"outcomes": {"50 to 175 °C": "no growth of Mo", "200 to 650 °C": "no growth of Mo, with solid MoO2 favoured"}, "°C": [100, 150, 200, 250, 300, 350, 400], "Mo in a cycle": [0, 0.0075, 0, 0, 0, 0, 0], "Mo from the precursor alone": [0, 0.007, 0.0098, 0, 0, 0, 0], "still_changing_in_the_last_cycle": "175 °C", "at_400_°C_where_the_cycles_give_no_growth": {"left_on_each_nm2": {"O*": 14}}}, "RPBE": {"outcomes": {"50 to 525 °C": "no growth of Mo", "550 to 650 °C": "etching"}, "°C": [100, 150, 200, 250, 300, 350, 400], "Mo in a cycle": [0, 0, 0, 0, 0, 0, 0], "Mo from the precursor alone": [0.0082, 0, 0, 0, 0, 0, 0], "still_changing_in_the_last_cycle": "50 °C", "at_400_°C_where_the_cycles_give_no_growth": {"left_on_each_nm2": {"O*": 14}}}, "rev-vdW-DF2, if every adsorbate crowds every other": {"50 to 150 °C": "no growth of Mo", "175 to 225 °C": "no growth of Mo, with solid C favoured", "250 to 650 °C": "no growth of Mo, with solid MoO2 favoured"}, "rev-vdW-DF2, if a metal atom can join or leave the film with one halogen, as at a kink": {"50 to 150 °C": "no growth of Mo", "175 °C": "no growth of Mo, with solid C favoured", "200 °C": "no growth of Mo", "225 to 650 °C": "no growth of Mo, with solid MoO2 favoured"}}, "one_simulated_cycle": {"about": "Cycle 100 of rev-vdW-DF2's simulation at 400 °C, on each nm². Only the largest amounts are given.", "doses": [{"dose": "MoO2F2", "gases_given_off_less_taken_up": {}, "left_after_its_purge": {"O*": 14}}, {"dose": "CH3OH", "gases_given_off_less_taken_up": {"CH3OH(g)": -0.031, "H2(g)": 0.031, "HCHO(g)": 0.031}, "left_after_its_purge": {"O*": 14}}]}, "simulated_window_up_to_400_°C": {"rev-vdW-DF2": "none", "r²SCAN+rVV10": "none", "optB88-vdW": "none", "RPBE": "none", "agreement": "No functional has one.", "rev-vdW-DF2, if every adsorbate crowds every other": "none", "rev-vdW-DF2, if a metal atom can join or leave the film with one halogen, as at a kink": "none"}}